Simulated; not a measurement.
{"formula": "C11H16Cl2HgN4", "space_group": "P-1", "property": "effective masses", "method": {"name": "r²SCAN+rVV10 without spin–orbit coupling or phonons, as the bare bands' conductivity masses, averaged over each edge's carriers at 300 K", "program": "The DFT code and BoltzTraP2 26.3.1"}, "notes": ["A carrier's mass is the harmonic mean over directions.", "The distance to the next band is the least at one k-point, among the states within 0.1 eV of the edge.", "A density-of-states mass gives the effective density of states at 300 K, and can lie under the conductivity mass where a band isn't parabolic.", "Coordinates of k are in the reciprocal axes of the conventional cell.", "The remaining notes are on the crystal's structure and ground state.", "In a crystal of molecules, the gap in r²SCAN+rVV10 was typically 35 to 45% narrower than by G₀W₀ in our tests."], "caution": "Some of these results are doubtful; see the notes after them.", "values": {"electron_mass_mₑ": 4.1, "electron_masses_by_direction_mₑ": {"at 17° from a": 2.8, "at 17° from the normal to the ab plane": 3.6, "at 14° from b": 10}, "electron_density_of_states_mass_mₑ": 3.1, "effective_density_of_conduction_states_at_300_K_per_cm3": 1.4e+20, "conduction_bottom_at": "Γ", "distance_to_the_next_conduction_band_eV": 0.12, "hole_mass_mₑ": 23, "hole_masses_by_direction_mₑ": {"at 18° from [110]": 19, "at 11° from [1−10]": 20, "at 17° from the normal to the ab plane": 37}, "hole_density_of_states_mass_mₑ": 13, "effective_density_of_valence_states_at_300_K_per_cm3": 1.1e+21, "valence_top_at": "zone-boundary point k = (0.5, 0, 0.5)", "distance_to_the_next_valence_band_eV": 0.0}, "structure": {"cell": {"a": 7.539, "b": 9.053, "c": 11.458, "alpha": 67.98, "beta": 71.86, "gamma": 81.11}, "sites": [["N", "2i", 0.0762, 0.4556, 0.2281], ["N", "2i", 0.0817, 0.5975, 0.1279], ["N", "2i", 0.2433, 0.5499, 0.6424], ["N", "2i", 0.3143, 0.4086, 0.7115], ["H", "2i", 0.0187, 0.6729, 0.5737], ["H", "2i", 0.027, 0.4615, 0.617], ["H", "2i", 0.0787, 0.1148, 0.3191], ["H", "2i", 0.1115, 0.7733, 0.8733], ["H", "2i", 0.265, 0.1727, 0.3536], ["H", "2i", 0.3087, 0.6581, 0.8144], ["H", "2i", 0.2399, 0.8396, 0.4425], ["H", "2i", 0.3068, 0.1088, 0.2182], ["H", "2i", 0.2804, 0.9016, 0.5605], ["H", "2i", 0.2487, 0.7075, 0.3068], ["H", "2i", 0.3618, 0.3591, -0.0114], ["H", "2i", 0.331, 0.7897, 0.89], ["H", "2i", 0.3679, 0.6806, 0.1581], ["H", "2i", 0.3281, 0.3594, 0.4307], ["H", "2i", 0.4694, 0.8791, 0.4298], ["H", "2i", 0.4513, 0.8147, 0.2047], ["Hg", "2i", 0.1047, 0.1821, 0.8394], ["C", "2i", 0.0495, 0.5593, 0.6442], ["C", "2i", 0.1875, 0.3418, 0.1862], ["C", "2i", 0.2103, 0.1761, 0.2747], ["C", "2i", 0.1973, 0.5741, 0.021], ["C", "2i", 0.2391, 0.7057, 0.8922], ["C", "2i", 0.2671, 0.4151, 0.0536], ["C", "2i", 0.338, 0.8289, 0.4983], ["C", "2i", 0.3754, 0.6614, 0.5776], ["C", "2i", 0.3878, 0.6998, 0.2417], ["C", "2i", 0.462, 0.413, 0.3922], ["C", "2i", 0.4932, 0.4304, 0.692], ["Cl", "2i", 0.1022, 0.1469, 0.6358], ["Cl", "2i", 0.2305, 0.0186, 0.02]], "relaxed_in": "r²SCAN+rVV10", "starting_structure": "a measured one from the Crystallography Open Database"}, "ground_state": {"method": "r²SCAN+rVV10", "program": "dft", "energy_above_hull_meV_per_atom": 217, "magnetic_order": "none"}, "notes_on_the_results": {"notes": ["HSE06 puts the valence top at Γ, so the holes' masses may differ from these.", "The remaining notes are on the crystal's structure and ground state.", "Its volume ends 6% smaller than in the measured structure from which it began. The calculation leaves out thermal and zero-point expansion."], "on_the_method": {"known_error": "We have no test on crystals of molecules or on bands as narrow as its electrons' and holes', whose masses depend strongly on the functional, and whose real carriers often hop as small polarons."}}, "run_times": {"this_property": ["r²SCAN+rVV10 single point with band energies, 5 runs (68 atoms, 18 k-points): from 6 s (bands at 7 k-points) to 3.0 min (bands at 259 k-points) on 16 vCPUs, summing to 4.8 min.", "BoltzTraP2, band interpolation and Boltzmann transport (68 atoms, 11 bands, 276 irreducible k-points): 5 s on 4 vCPUs (Intel Xeon).", "Together these used 77 vCPU-minutes."]}}